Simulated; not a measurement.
{"formula": "TiPdAu4", "space_group": "C2/m", "property": "electric field gradients and quadrupole couplings", "method": {"name": "r²SCAN", "program": "our DFT code", "known_error": "These runs use's own PAW data, which differ from the ground state's."}, "notes": ["The gradients are for atoms at rest. Vzz is the tensor's principal value of largest size. A coupling is the size of eQVzz/h, for the isotope's tabulated quadrupole moment Q (Stone, IAEA, INDC(NDS)-0833, 2021). A site's number counts its element's sites in the structure's order.", "Spin–orbit coupling is left out, which can move the gradients at and beside Au. In our tests it moved some heavy elements' by next to nothing, and Bi's in Bi₂Se₃ by over half."], "caution": "Some of these results are doubtful; see the notes after them.", "values": {"sites": {"Ti": {"Vzz_1e21_V_per_m2": 2.75, "asymmetry": 0.21, "isotope": "49Ti", "quadrupole_coupling_size_MHz": 16.4, "highest_NQR_line_MHz": 3.5}, "Pd": {"Vzz_1e21_V_per_m2": 12.1, "asymmetry": 0.16, "isotope": "105Pd", "quadrupole_coupling_size_MHz": 193, "highest_NQR_line_MHz": 57.7}, "Au1": {"Vzz_1e21_V_per_m2": -4.86, "asymmetry": 1.0, "isotope": "197Au", "quadrupole_coupling_size_MHz": 64.2, "highest_NQR_line_MHz": 37.0}, "Au2": {"Vzz_1e21_V_per_m2": 7.51, "asymmetry": 0.2, "Vzz_axis": "at 90° to its shortest bond (to Au)", "isotope": "197Au", "quadrupole_coupling_size_MHz": 99.3, "highest_NQR_line_MHz": 50.0}}}, "structure": {"cell": {"a": 4.977, "b": 8.609, "c": 4.977, "beta": 111.18}, "sites": [["Ti", "2a", 0, 0, 0], ["Pd", "2d", 0, 0.5, 0.5], ["Au", "4g", 0, 0.3345, 0], ["Au", "4h", 0, 0.1614, 0.5]], "relaxed_in": "r²SCAN", "starting_structure": "a calculated one from the Alexandria database"}, "ground_state": {"method": "r²SCAN", "program": "our DFT code", "energy_above_hull_meV_per_atom": 44, "magnetic_order": "none"}, "notes_on_the_results": {"notes": ["By Löwdin's projections in our DFT code, Au1's d orbitals hold 9.66 electrons, and dxy + dx²−y² − (dxz + dyz)/2 − dz² is −0.05, with z along the axis of Vzz; Au2's d orbitals hold 9.69 electrons, and dxy + dx²−y² − (dxz + dyz)/2 − dz² is +0.05, with z along the axis of Vzz. These counts move charge from anions to cations, so they compare only between sites with like neighbours, and to about 0.03 electron. A positive imbalance makes Vzz more positive, but uneven p orbitals, which aren't counted, often outweigh it.", "The gradient at Pd is what is left of large parts that cancel. In our repeats of gradients over 0.3 × 10²¹ V/m² that passed our other checks, our DFT code's and VASP's sizes differed by over a quarter at 3 of 36 sites of Pd.", "The gradient at Au1 and Au2 is less sure than the known error says. Those of linear gold(I) were 11 to 38% too small, and those of square-planar gold(III) up to 1.9 mm/s off, most of all where the measured one is near zero.", "At Ti and Pd, a coarser mesh of k-points may change the gradient by up to a quarter, or by 0.04 × 10²¹ V/m² where it is small.", "Where the asymmetry is near 1, Vzz's sign and axis say little."]}, "run_times": {"this_property": ["Our DFT code, r²SCAN single point with electric field gradients (6 atoms, 4,000 k-points): 55 s on 16 vCPUs (Intel Xeon).", "Our DFT code, r²SCAN single point with electric field gradients on a coarser k-mesh as a check (6 atoms, 13×13×13 k-mesh): 63 s on 4 vCPUs (Intel Xeon).", "Our DFT code, r²SCAN single point (6 atoms, 864 k-points): 47 s on 4 vCPUs (AMD EPYC).", "Together these used 22 vCPU-minutes."]}}